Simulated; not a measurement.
{"formula": "BeS", "space_group": "F-43m", "property": "the gap in a hybrid that is tuned to an exact condition in this crystal", "method": {"name": "an optimally tuned hybrid, starting from the crystal as relaxed in r²SCAN", "program": "Our DFT code; Quantum ESPRESSO 7.5 and the patched development version 8.0dev_s227 for the tuning; Wannier90 4.0.3", "run_in": "an optimally tuned hybrid", "in_general": "It is a PBE-based variant of Wing et al.'s hybrid (arXiv:2012.03278). Exact exchange has a share 1/ε∞ at long range. At short range it is tuned until removing an electron from a valence Wannier function costs its level's depth. Elements beyond Ni bring spin–orbit coupling. On 16 simple solids' measured cells, ours missed measured gaps by 0.13 eV on average, 0.4 at worst, allowing for omitted zero-point motion. Quantum ESPRESSO gives the energies, Wannier90 the function, pydefect the images' term and our DFT code the bands. Our own scripts find the share and the function's level and spread, and take spin–orbit coupling and off-mesh edges from a simpler hybrid.", "caveats": ["With r²SCAN's permittivity in place of a hybrid's, this version's gaps lay 0.1 eV under the published method's on average in 16 solids, and 0.3 eV under at most."]}, "notes": ["The crystal as relaxed in r²SCAN was calculated, with no atom moved, in a hybrid based on PBE whose share of exact exchange changes smoothly with the distance between electrons, from one value to another, and is half-way at 1.3 Å. That distance, set by a range parameter of 0.2 per bohr, is held fixed. Quantum ESPRESSO and Wannier90 tuned the share, and our DFT code gave the bands.", "The share at short range was tuned on a Wannier function of the topmost isolated valence bands (3 per formula unit), the one whose mean level was highest in a first trial. Its centre is at S, and its spread is 1.92 Å²."], "structure": {"cell": {"a": 4.869}, "sites": [["Be", "4a", 0, 0, 0], ["S", "4c", 0.25, 0.25, 0.25]], "relaxed_in": "r²SCAN", "starting_structure": "a measured one from the Crystallography Open Database"}, "values": {"band_gap_by_the_optimally_tuned_hybrid_in_eV": 4.88, "excess_of_the_least_direct_gap_over_the_band_gap_by_the_optimally_tuned_hybrid_in_eV": 2.8, "tuned_share_of_exact_exchange_at_short_range_in_%": 35.9, "spread_of_the_Wannier_function_that_it's_tuned_on_in_Å²": 1.92}, "notes_on_the_results": {"notes": ["At long range the share is 20.2%, the inverse of the electronic permittivity, which by perturbation theory in r²SCAN is 4.94.", "In exact theory, taking an electron out of the highest filled level costs just that level's depth. A solid's bands are too spread out to show whether a hybrid obeys this, so it is asked of the function. In a cell of 54 atoms, with 0.46 eV added for the hole's periodic images, taking the electron out cost 0.18 eV more than the depth at a share of 28%, and 0.02 eV more than the depth at a share of 35%. A straight line through those gives the tuned share, 35.9%. An error of a tenth in the images' term would move that by 2.0 points.", "Band gap in the tuned hybrid, without spin–orbit coupling: 4.88 eV, indirect, from Γ to X. The least direct gap is 7.68 eV, at a point near k = (0.09, 0.03, 0). Here k is in the reciprocal axes of the conventional cell."]}, "run_times": {"this_calculation": ["Our DFT code, r²SCAN DFPT permittivity and Born charges with their ground state (2 atoms, 7×7×7 k-mesh, 8×8×8 k-mesh for the field's response in a reduced basis): 6 s on 4 vCPUs (AMD EPYC).", "pydefect, image-charge correction: 2 s on 4 vCPUs (AMD EPYC).", "Our DFT code, PBE-based global hybrid single point with band energies (2 atoms, 6×6×6 k-mesh, bands at 2 k-points): 4 s on 16 vCPUs (Intel Xeon).", "Our DFT code, range-separated hybrid single point (2 atoms, 6×6×6 k-mesh): 3 s on 16 vCPUs (Intel Xeon)."]}}